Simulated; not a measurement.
{"material": "amorphous Zr₉₁Y₉ oxide", "family": "amorphous high-κ oxides", "design": {"base": "Zr", "second": "Y", "second_percent": 9, "third": null, "third_percent": 0, "fourth": null, "fourth_percent": 0, "nitrogen": 0}, "nominal_atomic_percent": {"O": 66.16, "Y": 3.05, "Zr": 30.8}, "method": "One cell of this glass, which learned potentials quenched from the melt and DFT then relaxed. One cell's values scatter about the glass's. Springs kept the hot anions from pairing. So fast a quench leaves more disorder than a real glass has, and the composition may really crystallise or unmix. VASP then calculated the cells in r²SCAN+rVV10 at one k-point, without spin. A learned potential proposes how the ions follow a strain or a field, and directions in which it slides are pinned. That can leave one cell's modulus a fifth too high. The moduli are Voigt's averages, an upper bound. Neighbours are counted within 1.32 times the cation's usual distance to its three nearest anions, and their means are over the cations. The mean bond length averages each kind of bond's median. The formation energy is from the elements' crystals and molecules, with no correction. The electrons' responses are plain r²SCAN's. The spectrum is of independent electrons on a finer mesh, with the empty bands raised by HSE06's shift. Tauc's line is fitted where α is 30,000 to 200,000 per cm, and no gap is given where it ends well below the cells' lowest transitions. The index is at 633 nm, from ε∞ in a finite field, with that spectrum's dispersion.", "check_against_measurements": {"summary": "Against measurements on dense films and bulk glasses of oxides and oxynitrides, this method's mean error, and its root-mean-square error in a change, were: density 1% low and 5% (45 cases); Young's modulus 18% low and 21% (29 cases); index 1% high and 3% (34 cases); dielectric constant κ 3% low and 37% (76 cases); Tauc gap 13% low and 23% (31 cases, and 1 with no value). Over amorphous materials of all sorts, they were 1% high and 2% for 50 bond lengths, and 1% high and 13% for 53 coordination numbers. No formation energy or thermal conductivity was compared.", "properties": {"density": {"bar": "met", "least_change_taken_as_resolved": "12%"}, "Young's modulus": {"bar": "missed, with an error in a change of 21% (23% among films), against a bar of 11% and 64% for predicting no change", "least_change_taken_as_resolved": "26%"}, "refractive index": {"bar": "missed, with an error in a change of 4.1% among films, against a bar of 3.5% and 19% for predicting no change", "least_change_taken_as_resolved": "7%"}, "dielectric constant κ": {"bar": "missed, with an error in a change of 37% (45% among films), against a bar of 15% and 90% for predicting no change", "least_change_taken_as_resolved": "57%"}, "Tauc gap": {"bar": "missed, with an error in a change of 23%, against a bar of 9% and 39% for predicting no change", "least_change_taken_as_resolved": "26%"}, "mean bond length": {"bar": "missed, with an error in a change of 2.7% among films, against a bar of 2% and 22% for predicting no change", "least_change_taken_as_resolved": "4%"}, "mean coordination number": {"bar": "missed, with an error in a change of 13% (15% among films), against a bar of 10% and 69% for predicting no change", "least_change_taken_as_resolved": "17%"}}}, "known_limit": "In the comparison with measurements, five of nine films with much La or Zr had a calculated κ of 1.6 to 1.8 times the measured one, though two of LaLuO₃ had a third too little. So a rise in κ that comes from adding either may not be real.", "atoms_in_the_cell": {"O": 68, "Y": 4, "Zr": 31}, "density_g_per_cm3": 5.315, "youngs_modulus_gpa": 149.887, "mean_coordination": 6.457, "mean_bond_length_angstrom": 2.146, "formation_energy_ev_per_atom": -3.679, "static_dielectric_constant": 21.632, "refractive_index": 2.146, "tauc_gap_ev": 5.151, "bulk_modulus_gpa": 133.241, "shear_modulus_gpa": 57.099, "electronic_dielectric_constant": 4.448, "hse06_gap_between_levels_at_gamma_ev": 5.108, "failures": [], "structure_from_the_learned_potential": {"cubic_cell_side_angstrom": 11.013, "positions_angstrom": {"O": [[9.712, 9.642, 5.874], [4.373, 6.095, 7.303], [5.489, 5.356, 10.896], [6.797, 9.923, 10.81], [4.853, 2.056, 1.192], [7.825, 3.997, 9.334], [2.305, 2.79, 2.323], [2.288, 10.781, 9.307], [2.653, 8.731, 4.915], [10.411, 2.621, 3.535], [4.459, 4.887, 2.314], [2.312, 2.17, 7.898], [9.305, 8.749, 0.449], [1.157, 8.536, 10.877], [10.572, 1.975, 0.842], [9.944, 5.14, 3.261], [10.827, 4.918, 8.397], [0.194, 7.603, 5.319], [6.042, 7.719, 9.284], [5.721, 8.854, 2.291], [6.987, 0.234, 2.126], [3.839, 4.117, 9.08], [8.51, 3.46, 6.789], [8.645, 1.461, 8.947], [0.056, 2.528, 9.373], [1.353, 10.984, 1.061], [8.621, 7.954, 3.177], [4.864, 8.306, 6.129], [7.226, 7.472, 0.769], [2.043, 4.557, 7.307], [8.056, 9.436, 8.167], [2.58, 2.067, 10.513], [0.265, 7.337, 1.962], [1.942, 4.832, 10.939], [2.825, 3.012, 5.308], [4.793, 4.725, 5.095], [1.204, 7.185, 7.875], [9.478, 10.434, 2.329], [4.794, 2.556, 3.762], [7.091, 6.212, 7.558], [7.856, 2.176, 0.581], [7.296, 8.217, 5.805], [7.436, 0.575, 6.793], [7.392, 5.251, 4.851], [9.496, 5.991, 6.165], [7.774, 2.842, 3.848], [4.669, 1.761, 6.88], [10.702, 10.456, 9.185], [4.175, 7.583, 0.299], [2.307, 6.121, 5.29], [7.071, 5.299, 2.147], [8.943, 6.622, 9.598], [3.698, 10.882, 3.136], [5.361, 10.548, 5.108], [10.8, 0.786, 6.497], [5.725, 1.781, 9.465], [1.622, 5.277, 2.811], [4.296, 10.905, 10.993], [5.0, 10.334, 8.275], [0.091, 3.886, 5.689], [3.145, 7.668, 2.628], [10.001, 4.498, 0.632], [3.269, 8.313, 8.795], [5.883, 3.987, 7.57], [2.006, 0.682, 5.157], [0.703, 9.381, 3.441], [1.708, 9.53, 7.005], [5.41, 7.004, 3.889]], "Y": [[3.995, 3.833, 0.307], [9.045, 6.318, 1.552], [8.858, 1.45, 2.435], [2.156, 6.842, 0.748]], "Zr": [[7.686, 9.358, 1.822], [3.142, 4.265, 3.71], [1.565, 3.928, 9.166], [0.851, 0.896, 10.299], [3.16, 0.924, 1.561], [3.956, 3.861, 6.926], [0.228, 3.756, 2.139], [0.738, 10.045, 5.376], [5.959, 6.443, 5.82], [9.187, 4.026, 4.822], [7.087, 2.377, 7.844], [9.122, 7.845, 5.093], [1.481, 7.339, 3.719], [5.56, 6.749, 1.711], [0.553, 5.786, 6.543], [6.251, 0.879, 0.318], [8.818, 5.265, 8.061], [6.266, 4.129, 3.554], [9.288, 10.996, 7.671], [7.965, 8.286, 9.869], [3.893, 1.033, 8.818], [0.006, 9.363, 1.53], [1.256, 9.002, 8.941], [6.331, 9.807, 6.805], [1.132, 2.249, 6.243], [4.694, 9.036, 10.057], [4.07, 1.124, 4.868], [2.994, 7.75, 6.76], [4.504, 8.905, 3.923], [9.27, 2.97, 10.445], [5.628, 5.588, 8.949]]}}, "structure_relaxed_by_dft": {"cubic_cell_side_angstrom": 11.01, "positions_angstrom": {"O": [[9.734, 9.624, 5.875], [4.327, 6.092, 7.268], [5.483, 5.358, 10.909], [6.785, 9.936, 10.794], [4.864, 2.066, 1.215], [7.855, 3.974, 9.317], [2.326, 2.802, 2.315], [2.315, 10.745, 9.31], [2.641, 8.728, 4.924], [10.434, 2.643, 3.492], [4.443, 4.909, 2.318], [2.404, 2.169, 7.909], [9.304, 8.762, 0.437], [1.17, 8.523, 10.889], [10.599, 1.957, 0.782], [9.942, 5.164, 3.249], [10.788, 4.898, 8.417], [0.194, 7.567, 5.325], [6.032, 7.747, 9.278], [5.72, 8.861, 2.292], [6.989, 0.252, 2.125], [3.764, 4.234, 9.104], [8.456, 3.457, 6.756], [8.636, 1.451, 8.926], [0.095, 2.484, 9.298], [1.369, 10.972, 1.067], [8.607, 7.965, 3.166], [4.863, 8.303, 6.13], [7.221, 7.487, 0.753], [1.981, 4.462, 7.274], [8.078, 9.422, 8.151], [2.6, 2.052, 10.511], [0.257, 7.335, 1.962], [1.889, 4.784, 11.004], [2.835, 3.002, 5.312], [4.793, 4.713, 5.108], [1.215, 7.135, 7.898], [9.475, 10.439, 2.327], [4.796, 2.563, 3.765], [7.044, 6.213, 7.565], [7.882, 2.162, 0.546], [7.301, 8.204, 5.794], [7.44, 0.56, 6.787], [7.382, 5.256, 4.839], [9.477, 5.984, 6.172], [7.779, 2.86, 3.792], [4.747, 1.782, 6.877], [10.717, 10.45, 9.18], [4.163, 7.566, 0.288], [2.3, 6.095, 5.288], [7.067, 5.315, 2.141], [8.931, 6.629, 9.584], [3.698, 10.887, 3.158], [5.379, 10.537, 5.116], [10.81, 0.802, 6.48], [5.705, 1.816, 9.487], [1.621, 5.294, 2.809], [4.3, 10.907, 0.005], [5.005, 10.324, 8.286], [0.069, 3.879, 5.674], [3.144, 7.678, 2.635], [9.996, 4.488, 0.613], [3.27, 8.291, 8.794], [5.851, 4.011, 7.65], [2.05, 0.684, 5.237], [0.702, 9.381, 3.448], [1.686, 9.488, 7.016], [5.399, 7.004, 3.885]], "Y": [[3.994, 3.822, 0.32], [9.039, 6.315, 1.53], [8.876, 1.463, 2.411], [2.147, 6.82, 0.76]], "Zr": [[7.684, 9.364, 1.818], [3.136, 4.272, 3.729], [1.546, 3.942, 9.187], [0.867, 0.881, 10.29], [3.16, 0.927, 1.572], [3.954, 3.862, 6.946], [0.257, 3.784, 2.098], [0.766, 10.053, 5.379], [5.945, 6.435, 5.801], [9.183, 4.033, 4.795], [7.061, 2.377, 7.834], [9.123, 7.835, 5.082], [1.473, 7.329, 3.716], [5.557, 6.753, 1.708], [0.54, 5.767, 6.546], [6.259, 0.892, 0.331], [8.777, 5.274, 8.051], [6.255, 4.133, 3.539], [9.301, 10.995, 7.646], [7.966, 8.306, 9.874], [3.913, 1.012, 8.834], [0.005, 9.366, 1.536], [1.261, 8.973, 8.952], [6.341, 9.778, 6.811], [1.147, 2.28, 6.295], [4.678, 9.048, 10.07], [4.099, 1.127, 4.888], [2.989, 7.734, 6.757], [4.493, 8.915, 3.922], [9.292, 2.947, 10.392], [5.548, 5.653, 8.963]]}}, "run_times": ["melt and quench on the learned potential PET-MAD-S 1.6, 6 runs (98 to 103 atoms): 7,035 to 7,481 s each on 4 vCPUs (AMD EPYC).", "r²SCAN+rVV10 relaxation in VASP, 6 runs (98 to 103 atoms): 426 to 1,625 s each on 16 vCPUs (AMD EPYC).", "r²SCAN response to a field in VASP, 4 runs (98 to 103 atoms): 944 to 2,523 s each on 16 vCPUs (AMD EPYC, Intel Xeon).", "r²SCAN+rVV10 force constants in VASP, 4 runs (98 to 103 atoms): 321 to 1,141 s each on 16 vCPUs (AMD EPYC, Intel Xeon).", "r²SCAN+rVV10 elastic constants in VASP, 5 runs (98 to 103 atoms): 701 to 1,173 s each on 16 vCPUs (AMD EPYC, Intel Xeon).", "HSE06 levels in VASP, 4 runs (98 to 103 atoms): 196 to 600 s each on 16 vCPUs (AMD EPYC, Intel Xeon).", "r²SCAN optical spectrum in VASP, 4 runs (98 to 103 atoms): 512 to 1,043 s each on 16 vCPUs (AMD EPYC, Intel Xeon).", "r²SCAN+rVV10 elastic constants in VASP, with no result: 879 s on 16 vCPUs (AMD EPYC)."]}